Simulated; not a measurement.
{"material": "amorphous SiO₂/largely crystalline HfO₂ with an oxide layer of 50% Eu and 50% La", "family": "dipole layers between amorphous silica and largely crystalline hafnia", "design": {"dopant": "La", "codopant": "Eu", "share": 50}, "added_cations_1e14_per_cm2": {"Eu": 3.63, "La": 3.63}, "method": "Learned potentials made this structure. NEP89 quenched the two films, and PET-MAD relaxed them, and then, with every mass set to 25 u, melted the middle of the stack at 5000 K, held it at 3200 K for 4.5 ps, cooled it to 1400 K in 9 ps and then to 100 K, and relaxed it. r²SCAN in VASP at 420 eV (PAW, Γ point, dipole correction) then relaxed it for up to 12 steps, towards 0.12 eV/Å. Atoms tagged 0 stayed where the potentials put them, and those tagged 2 moved as one body. A threshold shift is the vacuum step of a blank, which is the same stack with a layer of HfO₂, less this stack's. The learned potential is poor for open 4f shells, so it melted Y in place of Eu, and only the DFT relaxation tells the two apart. There Eu is trivalent, with its 4f electrons held in the core, so their levels are left out of the gap. Our DFT code has no PAW file of Eu, Gd or Yb with 4f in the core, so VASP calculated these cells. The undoped ones are our DFT code's.", "check_against_measurements": "This method missed its check: for six elements, differences between mean shifts were 0.32 V off, where 0.25 was allowed and predicting no change gives 0.44. That supports a large change's direction, and not its size. The other quantities are unchecked. No measured shift was compared for Eu.", "limits": "There is no silicon channel, gate metal or fixed charge, and the layer was put at the interface by hand. The potentials have no explicit long-range electrostatics. PET-MAD's energies favour large dipoles more than r²SCAN's do, so it probably exaggerates differences between layers. The slab's free faces can set its gap. The melt's height is fixed by an assumed volume for each oxide, which the added thickness mostly repeats.", "note": "This is one small glass. Its step scatters from glass to glass by 0.6 to 1.2 V, depending on the layer, so only the mean of many is a prediction. A state's shares are of its weight inside VASP's PAW spheres, and another division would give other shares.", "zero_of_the_shifts": "The blank only adds HfO₂ to HfO₂, which should shift nothing, yet its vacuum step lies 0.26 ± 0.05 V from that of the stack with no layer, for an unknown cause. So the zero of these shifts is unsure by about that much, and those from the blank were mostly more negative than the measured ones.", "threshold_shift_of_all_cells_V": {"mean": -0.536, "standard_error": 0.068, "cells": 127, "mean_from_the_stack_with_no_layer": -0.275}, "r2SCAN": {"vacuum_step_hafnia_less_silica_eV": 0.822, "slab_gap_eV": 3.532, "highest_filled_state_shares": {"Si": 0.0, "O": 0.95, "Hf": 0.05, "Eu": 0.0, "La": 0.0}, "lowest_empty_state_shares": {"Si": 0.27, "O": 0.37, "Hf": 0.0, "Eu": 0.0, "La": 0.36}, "threshold_shift_V": -2.735, "largest_force_left_eV_per_angstrom": 0.214, "dopants": {"Eu": {"effective_coordination_number": 6.02, "oxygen_bond_angstrom": 2.372, "share_of_its_oxygens_on_Si": 0.42, "share_of_its_oxygens_on_Hf": 0.58}, "La": {"effective_coordination_number": 4.15, "oxygen_bond_angstrom": 2.324, "share_of_its_oxygens_on_Si": 0.62, "share_of_its_oxygens_on_Hf": 0.31}}, "Si_O_Si_bridges": 41, "oxygens_on_one_Si": 14, "O_O_bonds": 0}, "structure_from_the_learned_potentials": {"cell_angstrom": [10.5, 10.5, 29.0], "elements": "Si Si O O O O Si Si O Si Si Si O O Si O O O O O Si Si Si O Si Si O O Si Si O Si O O O O O Si Si O O O O O O O O O O O Si O Si O O O Si O O O Si O O O O O O O O Si Si O O O O O O O O Hf Hf O Hf Hf O O Hf O O Hf Hf O O O Hf O O O O O O O Hf O O Hf Hf Hf Hf O O Hf Hf O O O Hf Hf O O O O O O Hf O O Hf Hf O O O O Hf O O Hf O O O Hf O Hf O O O O Eu O La O La O Eu La Eu O La O O O Eu O O", "tags": "01010001011101111101010101100000111011110001101110110101101000011001101012222211222222211221121212121111111222211221222111212212121221111122111111111111111111111111", "positions_angstrom": [[0.085, 1.847, 6.101], [1.351, 8.458, 9.193], [5.733, 1.923, 8.763], [3.308, 4.818, 11.747], [9.48, 2.924, 5.47], [9.494, 8.159, 6.041], [8.336, 3.964, 6.097], [9.854, 8.753, 11.288], [6.788, 7.422, 5.811], [3.857, 3.517, 11.055], [7.016, 1.759, 9.798], [2.745, 1.964, 13.365], [6.843, 3.628, 5.522], [2.735, 7.301, 11.467], [3.59, 8.531, 10.878], [3.956, 9.53, 16.492], [6.497, 4.591, 12.289], [3.359, 1.127, 14.625], [8.656, 5.58, 5.992], [9.984, 7.604, 15.308], [0.212, 9.227, 6.392], [10.043, 4.798, 10.829], [4.4, 2.756, 8.368], [9.061, 4.672, 12.104], [8.275, 7.118, 6.473], [8.219, 6.852, 9.648], [8.398, 8.071, 10.762], [4.267, 8.167, 5.03], [3.259, 9.254, 5.78], [3.869, 7.798, 8.148], [1.657, 8.867, 5.668], [5.261, 3.991, 5.783], [7.928, 2.166, 16.295], [6.91, 6.001, 10.063], [2.241, 6.185, 13.792], [4.216, 2.88, 5.158], [0.346, 7.914, 10.296], [0.154, 8.77, 14.425], [6.564, 4.555, 10.695], [3.236, 2.865, 9.637], [1.594, 2.156, 5.552], [10.28, 0.24, 5.905], [2.362, 7.375, 8.576], [4.558, 8.066, 9.601], [7.59, 6.387, 16.186], [8.092, 7.309, 8.093], [8.431, 1.441, 8.993], [2.378, 9.474, 10.051], [5.112, 4.105, 10.198], [3.715, 9.208, 7.35], [7.826, 4.976, 13.158], [7.474, 3.314, 10.211], [5.203, 6.975, 5.709], [7.989, 4.007, 14.401], [8.313, 3.641, 7.677], [9.955, 10.313, 10.981], [6.638, 6.764, 14.895], [0.012, 2.103, 7.702], [9.444, 5.8, 9.714], [4.516, 6.73, 7.148], [3.172, 1.799, 5.829], [5.078, 5.465, 5.083], [3.427, 1.845, 7.44], [0.919, 5.327, 11.432], [10.169, 3.378, 9.899], [3.462, 0.288, 5.272], [4.916, 3.97, 7.395], [1.634, 1.094, 12.516], [6.756, 0.77, 10.989], [9.313, 2.744, 8.571], [2.244, 5.928, 12.221], [0.502, 9.185, 8.01], [2.86, 7.878, 18.519], [4.298, 4.279, 22.158], [1.822, 2.523, 23.915], [4.631, 6.028, 23.969], [9.88, 2.521, 23.97], [1.822, 6.026, 23.916], [5.488, 0.674, 18.132], [9.467, 6.759, 16.985], [3.188, 9.525, 22.442], [7.07, 9.527, 23.914], [5.776, 7.774, 23.544], [0.524, 4.27, 23.545], [4.298, 0.776, 22.158], [1.77, 7.776, 21.957], [0.523, 7.772, 23.544], [0.213, 7.994, 18.09], [8.355, 0.706, 18.408], [0.526, 0.771, 23.545], [8.439, 9.524, 22.442], [0.407, 2.666, 19.341], [8.208, 3.977, 18.141], [9.55, 0.773, 22.157], [4.265, 2.568, 18.481], [7.021, 7.772, 21.957], [2.912, 0.976, 18.13], [1.822, 9.524, 23.915], [3.019, 9.795, 20.231], [7.072, 6.027, 23.917], [2.807, 4.158, 18.232], [5.748, 9.557, 20.031], [7.093, 4.132, 19.805], [5.911, 8.199, 14.639], [8.182, 2.48, 20.365], [1.397, 7.669, 19.823], [1.538, 4.259, 19.862], [3.187, 6.028, 22.443], [5.773, 0.774, 23.545], [4.63, 9.524, 23.969], [7.068, 2.524, 23.914], [4.246, 9.455, 18.599], [9.546, 9.548, 18.769], [9.881, 6.022, 23.967], [1.77, 4.275, 21.959], [7.633, 6.545, 13.55], [8.437, 2.522, 22.443], [8.438, 6.022, 22.442], [4.628, 2.528, 23.97], [10.172, 10.243, 14.928], [5.697, 2.518, 19.898], [0.45, 9.518, 20.204], [9.548, 4.27, 22.158], [0.453, 5.908, 19.829], [3.188, 2.527, 22.442], [7.02, 0.774, 21.958], [8.225, 9.517, 20.36], [5.773, 4.276, 23.546], [9.466, 2.339, 17.769], [7.018, 4.276, 21.959], [7.752, 6.024, 20.271], [1.771, 0.777, 21.957], [9.549, 7.773, 22.155], [6.967, 7.867, 19.791], [5.509, 4.675, 18.507], [3.022, 5.949, 20.261], [6.857, 0.801, 19.806], [3.269, 6.21, 16.537], [4.299, 7.776, 22.156], [9.88, 9.522, 23.969], [1.616, 0.816, 19.746], [2.891, 2.5, 20.3], [3.95, 6.069, 18.389], [8.196, 8.065, 18.222], [0.217, 2.262, 16.169], [1.993, 3.275, 13.864], [4.915, 2.784, 16.576], [6.728, 4.142, 16.352], [5.497, 5.64, 15.02], [8.972, 1.757, 14.437], [10.469, 5.117, 16.864], [1.834, 4.474, 15.784], [10.148, 8.463, 12.852], [5.352, 0.74, 15.82], [1.189, 1.159, 10.444], [3.645, 7.68, 15.045], [5.366, 7.543, 18.58], [6.59, 9.57, 12.563], [0.393, 0.397, 18.02], [1.751, 8.875, 14.753], [4.388, 9.291, 11.995], [1.691, 0.288, 16.123], [6.841, 0.533, 14.181], [3.882, 2.329, 12.147]]}, "structure_after_r2SCAN": {"cell_angstrom": [10.5, 10.5, 29.0], "elements": "Si Si O O O O Si Si O Si Si Si O O Si O O O O O Si Si Si O Si Si O O Si Si O Si O O O O O Si Si O O O O O O O O O O O Si O Si O O O Si O O O Si O O O O O O O O Si Si O O O O O O O O Hf Hf O Hf Hf O O Hf O O Hf Hf O O O Hf O O O O O O O Hf O O Hf Hf Hf Hf O O Hf Hf O O O Hf Hf O O O O O O Hf O O Hf Hf O O O O Hf O O Hf O O O Hf O Hf O O O O Eu O La O La O Eu La Eu O La O O O Eu O O", "tags": "01010001011101111101010101100000111011110001101110110101101000011001101012222211222222211221121212121111111222211221222111212212121221111122111111111111111111111111", "positions_angstrom": [[0.085, 1.847, 6.101], [1.35, 8.451, 9.198], [5.733, 1.923, 8.763], [3.355, 4.886, 11.693], [9.48, 2.924, 5.47], [9.494, 8.159, 6.041], [8.336, 3.964, 6.097], [9.805, 8.793, 11.154], [6.788, 7.422, 5.811], [3.839, 3.56, 11.008], [7.025, 1.702, 9.765], [2.641, 2.023, 13.231], [6.843, 3.628, 5.522], [2.698, 7.301, 11.392], [3.593, 8.522, 10.865], [3.775, 9.632, 16.342], [6.463, 4.674, 12.245], [3.22, 1.178, 14.48], [8.656, 5.58, 5.992], [9.75, 7.713, 15.164], [0.212, 9.227, 6.392], [10.035, 4.831, 10.754], [4.4, 2.756, 8.368], [9.013, 4.871, 12.002], [8.275, 7.118, 6.473], [8.217, 6.822, 9.611], [8.365, 8.07, 10.67], [4.267, 8.167, 5.03], [3.259, 9.254, 5.78], [3.869, 7.798, 8.148], [1.657, 8.867, 5.668], [5.261, 3.991, 5.783], [7.607, 2.259, 16.124], [6.926, 5.931, 9.979], [2.076, 6.209, 13.685], [4.216, 2.88, 5.158], [0.338, 7.882, 10.278], [-0.041, 8.87, 14.304], [6.564, 4.518, 10.664], [3.206, 2.914, 9.589], [1.594, 2.156, 5.552], [10.28, 0.24, 5.905], [2.362, 7.375, 8.576], [4.57, 8.06, 9.591], [7.429, 6.508, 16.064], [8.092, 7.309, 8.093], [8.416, 1.435, 8.92], [2.397, 9.468, 10.027], [5.118, 4.072, 10.141], [3.715, 9.208, 7.35], [7.786, 5.165, 13.076], [7.464, 3.232, 10.283], [5.203, 6.975, 5.709], [7.979, 4.226, 14.329], [8.313, 3.641, 7.677], [9.971, 10.31, 10.714], [6.538, 6.965, 14.782], [0.012, 2.103, 7.702], [9.473, 5.802, 9.598], [4.516, 6.73, 7.148], [3.172, 1.799, 5.829], [5.078, 5.465, 5.083], [3.427, 1.845, 7.44], [0.95, 5.276, 11.3], [10.13, 3.378, 9.889], [3.462, 0.288, 5.272], [4.916, 3.97, 7.395], [1.588, 1.146, 12.325], [6.781, 0.626, 10.872], [9.313, 2.744, 8.571], [2.209, 5.927, 12.134], [0.502, 9.185, 8.01], [2.614, 7.999, 18.287], [3.978, 4.425, 21.916], [1.501, 2.67, 23.673], [4.31, 6.175, 23.727], [9.56, 2.668, 23.728], [1.502, 6.172, 23.674], [5.213, 0.811, 17.978], [9.291, 6.897, 16.878], [2.868, 9.672, 22.2], [6.75, 9.674, 23.672], [5.455, 7.921, 23.302], [0.204, 4.417, 23.303], [3.978, 0.923, 21.916], [1.45, 7.923, 21.715], [0.203, 7.918, 23.302], [0.003, 8.211, 17.861], [8.07, 0.836, 18.209], [0.206, 0.918, 23.303], [8.118, 9.671, 22.2], [0.124, 2.833, 19.145], [7.963, 4.112, 17.946], [9.23, 0.919, 21.915], [3.976, 2.687, 18.305], [6.7, 7.918, 21.715], [2.646, 1.088, 17.965], [1.501, 9.67, 23.673], [2.699, 9.894, 20.01], [6.752, 6.174, 23.675], [2.55, 4.296, 18.047], [5.475, 9.682, 19.821], [6.82, 4.276, 19.593], [5.898, 8.447, 14.618], [7.894, 2.616, 20.13], [1.149, 7.855, 19.597], [1.242, 4.439, 19.637], [2.867, 6.174, 22.201], [5.453, 0.921, 23.303], [4.31, 9.671, 23.727], [6.748, 2.67, 23.672], [3.987, 9.563, 18.43], [9.279, 9.704, 18.577], [9.561, 6.169, 23.725], [1.45, 4.421, 21.717], [7.517, 6.744, 13.411], [8.117, 2.668, 22.201], [8.118, 6.169, 22.2], [4.308, 2.675, 23.728], [9.982, 10.361, 14.752], [5.429, 2.667, 19.678], [0.157, 9.676, 20.002], [9.228, 4.417, 21.916], [0.179, 6.105, 19.575], [2.868, 2.674, 22.2], [6.7, 0.92, 21.716], [7.93, 9.664, 20.13], [5.453, 4.422, 23.304], [9.19, 2.462, 17.615], [6.698, 4.423, 21.717], [7.47, 6.164, 20.048], [1.45, 0.924, 21.716], [9.229, 7.92, 21.913], [6.706, 8.004, 19.58], [5.253, 4.822, 18.316], [2.722, 6.094, 20.046], [6.571, 0.94, 19.6], [3.121, 6.282, 16.341], [3.979, 7.923, 21.914], [9.56, 9.669, 23.727], [1.325, 0.972, 19.551], [2.595, 2.646, 20.076], [3.693, 6.192, 18.211], [7.982, 8.18, 18.05], [-0.072, 2.434, 16.007], [1.852, 3.324, 13.696], [4.61, 2.909, 16.405], [6.455, 4.282, 16.187], [5.333, 5.903, 14.77], [8.788, 1.893, 14.308], [10.303, 5.27, 16.757], [1.612, 4.571, 15.639], [9.964, 8.583, 12.735], [5.248, 0.848, 15.656], [1.209, 1.159, 10.264], [3.532, 7.802, 14.86], [5.11, 7.656, 18.397], [6.652, 9.518, 12.537], [0.099, 0.588, 17.852], [1.554, 8.943, 14.598], [4.406, 9.197, 12.023], [1.515, 0.377, 15.973], [6.785, 0.677, 13.951], [3.856, 2.379, 12.094]]}, "run_times": ["melt and quench of 2 cells with the learned potential PET-MAD, 64 runs (164 atoms): 2,066 to 4,894 s each on 4 vCPUs (AMD EPYC, Intel Xeon).", "r²SCAN relaxation in VASP, 127 runs (164 atoms): 2,316 to 6,812 s each on 16 vCPUs (AMD EPYC, Intel Xeon).", "HSE06 single point in VASP, 4 runs (164 atoms): 1,960 to 2,099 s each on 16 vCPUs (AMD EPYC)."]}